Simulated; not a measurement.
{"formula": "Sr2InNbO6", "space_group": "Fm-3m", "property": "Bader charges", "method": {"name": "r²SCAN, with Bader's analysis of the density", "program": "our DFT code", "known_error": "In our tests on over 100 crystals, our DFT code's and VASP's mean charges of an element differed by 0.01 e in the median, and by about 0.3 e at most, in perchlorates, where our DFT code's match a calculation with all the electrons."}, "notes": ["A Bader charge is not an oxidation state: in a salt it's usually smaller, and in an alloy it also counts how the atoms share the space.", "Our own script averages the atoms' charges, and gives any maximum of the density on a bond between two like atoms of a non-metal or metalloid to those atoms.", "The remaining notes are on the crystal's structure and ground state.", "In a wide-gap oxide of Ti, V, Nb, Ta, Mo or W, the gap in r²SCAN is typically 0 to 15% below the measured edge of absorption, by our tests."], "values": {"mean_charges_e": {"Sr": 1.66, "In": 2.0, "Nb": 2.88, "O": -1.36}, "mean_basin_volumes_Å3": {"Sr": 17.1, "In": 10.6, "Nb": 8.5, "O": 13.9}}, "structure": {"cell": {"a": 8.175}, "sites": [["Sr", "8c", 0.25, 0.25, 0.25], ["In", "4a", 0, 0, 0], ["Nb", "4b", 0.5, 0.5, 0.5], ["O", "24e", 0.2589, 0, 0]], "relaxed_in": "r²SCAN", "starting_structure": "a calculated one from the Materials Project"}, "ground_state": {"method": "r²SCAN", "program": "our DFT code", "energy_above_hull_meV_per_atom": 39, "magnetic_order": "none"}, "notes_on_the_results": {"notes": ["The remaining notes are on the crystal's structure and ground state.", "The crystal lies 39 meV per atom above another structure of this formula, a measured one (COD 1528928) in space group P2_1/c."]}, "run_times": {"this_property": ["Our DFT code, r²SCAN single point with Bader charges (10 atoms, 7×7×7 k-mesh): 12 s on 4 vCPUs (Intel Xeon)."]}}